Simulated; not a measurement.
{"formula": "LaCuO3", "space_group": "Pbcm", "property": "Bader charges", "method": {"name": "r²SCAN, with Bader's analysis of the density", "program": "our DFT code", "known_error": "In our tests on over 100 crystals, our DFT code's and VASP's mean charges of an element differed by 0.01 e in the median, and by about 0.3 e at most, in perchlorates, where our DFT code's match a calculation with all the electrons."}, "notes": ["Sites are numbered by element in the order of the structure's list, and are given only where an element's atoms differ by 0.05 e or more.", "A Bader charge is not an oxidation state: in a salt it's usually smaller, and in an alloy it also counts how the atoms share the space.", "Our own script averages the atoms' charges, and gives any maximum of the density on a bond between two like atoms of a non-metal or metalloid to those atoms.", "The remaining notes are on the crystal's structure and ground state.", "In our tests on oxides and fluorides of Cu or Ag that is beyond divalent, the gap in r²SCAN was typically 45 to 65% narrower than HSE06's, which may itself be too wide."], "structure": {"cell": {"a": 4.028, "b": 12.725, "c": 5.422}, "sites": [["La", "4d", 0.2406, 0.0858, 0.25], ["Cu", "4d", 0.4008, 0.826, 0.25], ["O", "4c", 0.3856, 0.25, 0], ["O", "8e", 0.2464, 0.5848, 0.5175]], "relaxed_in": "r²SCAN", "starting_structure": "a calculated one from the Alexandria database"}, "values": {"mean_charges_e": {"La": 2.19, "Cu": 1.24, "O": -1.14}, "charges_of_unlike_sites_e": {"O1": -1.09, "O2": -1.17}, "mean_basin_volumes_Å3": {"La": 17.8, "Cu": 11.6, "O": 13.4}}, "ground_state": {"method": "r²SCAN", "program": "our DFT code", "energy_above_hull_meV_per_atom": 23, "magnetic_order": "none"}, "notes_on_the_results": {"notes": ["The remaining notes are on the crystal's structure and ground state.", "The crystal lies 23 meV per atom above another structure of this formula, a measured one (COD 1551940) in space group R-3c."]}, "run_times": {"this_property": ["Our DFT code, r²SCAN single point with Bader charges (20 atoms, 140 k-points): 38 s on 4 vCPUs (AMD EPYC)."]}}